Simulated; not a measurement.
{"formula": "Y3Sc2Al3O12", "space_group": "Ia-3d", "property": "cell", "units": {"volume": "Å³ per atom", "a": "Å"}, "notes": ["A calculated cell leaves out zero-point and thermal expansion, unless its method names them.", "The starting structure is a calculated one from the Materials Project, with 80 atoms in the primitive cell.", "A method without structure_from relaxed the crystal itself. Its time sums all of its runs on this crystal, with any search of magnetic orders. A method with structure_from starts from that ground state, whose runs its time leaves out, and so does one with relaxed_again_from, which then relaxes the crystal by its own method. Runs on elements and free atoms, which many crystals share, are mostly left out too. Machines differ, so like runs' times can differ severalfold. K-points are counted before symmetry."], "calculated": {"the local density approximation": [{"method": "LDA", "program": "our DFT code", "values": {"volume": 11.27, "a": 12.173}, "vCPU_hours": 0.32, "longest_run": "Our DFT code, LDA single point (80 atoms, 3×3×3 k-mesh, spin-polarised): 18 s on 16 vCPUs (AMD EPYC)"}], "GGAs": [{"method": "BLYP", "program": "our DFT code", "values": {"volume": 12.28, "a": 12.524}, "vCPU_hours": 0.4, "longest_run": "Our DFT code, BLYP single point (80 atoms, 3×3×3 k-mesh, spin-polarised): 17 s on 16 vCPUs (AMD EPYC)"}, {"method": "PBE", "program": "VASP 6.6.1", "values": {"volume": 11.98, "a": 12.421}}, {"method": "PBE", "program": "our DFT code", "values": {"volume": 11.98, "a": 12.422}, "vCPU_hours": 0.39, "longest_run": "Our DFT code, PBE single point with band energies (80 atoms, 3×3×3 k-mesh, bands at 8 k-points): 17 s on 16 vCPUs (AMD EPYC)"}, {"method": "PBEsol", "program": "our DFT code", "values": {"volume": 11.6, "a": 12.29}, "vCPU_hours": 0.35, "longest_run": "Our DFT code, PBEsol relaxation (80 atoms, 3×3×3 k-mesh, 5 steps): 23 s on 16 vCPUs (AMD EPYC)"}, {"method": "PBEsol", "program": "VASP 6.6.1", "values": {"volume": 11.61, "a": 12.293}}, {"method": "revPBE", "program": "our DFT code", "values": {"volume": 12.21, "a": 12.5}, "vCPU_hours": 0.43, "longest_run": "Our DFT code, revPBE relaxation (80 atoms, 3×3×3 k-mesh, 5 steps): 20 s on 16 vCPUs (AMD EPYC)"}, {"method": "RPBE", "program": "our DFT code", "values": {"volume": 12.29, "a": 12.529}, "vCPU_hours": 0.44, "longest_run": "Our DFT code, RPBE single point (80 atoms, 3×3×3 k-mesh, spin-polarised): 18 s on 16 vCPUs (AMD EPYC)"}], "GGAs with dispersion forces": [{"method": "BEEF-vdW", "program": "VASP 6.6.1", "values": {"volume": 12.08, "a": 12.457}}, {"method": "optB86b-vdW", "program": "VASP 6.6.1", "values": {"volume": 11.76, "a": 12.346}}, {"method": "PBE+D3", "program": "our DFT code", "values": {"volume": 11.74, "a": 12.339}, "vCPU_hours": 0.44, "longest_run": "Our DFT code, PBE+D3 relaxation (80 atoms, 3×3×3 k-mesh, 5 steps): 18 s on 16 vCPUs (AMD EPYC)"}, {"method": "rev-vdW-DF2", "program": "VASP 6.6.1", "values": {"volume": 11.79, "a": 12.355}}, {"method": "revPBE+D3", "program": "our DFT code", "values": {"volume": 11.74, "a": 12.337}, "vCPU_hours": 0.39, "longest_run": "Our DFT code, revPBE+D3 single point (80 atoms, 3×3×3 k-mesh, spin-polarised): 17 s on 16 vCPUs (AMD EPYC)"}, {"method": "rVV10", "program": "VASP 6.6.1", "values": {"volume": 12.06, "a": 12.451}}, {"method": "vdW-DF-cx", "program": "VASP 6.6.1", "values": {"volume": 11.68, "a": 12.317}}, {"method": "vdW-DF2", "program": "VASP 6.6.1", "values": {"volume": 12.44, "a": 12.578}}, {"method": "vdW-DF3-opt2", "program": "VASP 6.6.1", "values": {"volume": 11.74, "a": 12.337}}], "meta-GGAs": [{"method": "LAK", "program": "VASP 6.6.1", "values": {"volume": 11.97, "a": 12.418}}, {"method": "MS2", "program": "VASP 6.6.1", "values": {"volume": 11.7, "a": 12.323}}, {"method": "revTPSS", "program": "VASP 6.6.1", "values": {"volume": 11.8, "a": 12.36}}, {"method": "r²SCAN", "program": "our DFT code", "values": {"volume": 11.72, "a": 12.333}, "vCPU_hours": 0.45, "longest_run": "Our DFT code, r²SCAN single point with band energies (80 atoms, 3×3×3 k-mesh, bands at 8 k-points): 24 s on 16 vCPUs (AMD EPYC)"}, {"method": "r²SCAN", "program": "VASP 6.6.1", "values": {"volume": 11.72, "a": 12.333}}, {"method": "r²SCAN", "program": "ABINIT 10.8.3", "values": {"volume": 11.73, "a": 12.336}}, {"method": "r²SCAN+D3", "program": "our DFT code", "values": {"volume": 11.62, "a": 12.297}, "vCPU_hours": 0.36, "longest_run": "Our DFT code, r²SCAN+D3 single point (80 atoms, 4×4×4 k-mesh): 17 s on 16 vCPUs (AMD EPYC)"}, {"method": "r²SCAN+D4", "program": "our DFT code", "values": {"volume": 11.64, "a": 12.303}, "vCPU_hours": 0.36, "longest_run": "Our DFT code, r²SCAN+D4 single point (80 atoms, 4×4×4 k-mesh): 18 s on 16 vCPUs (AMD EPYC)"}, {"method": "r²SCAN+rVV10", "program": "our DFT code", "values": {"volume": 11.64, "a": 12.303}, "vCPU_hours": 0.24, "H100_GPU_hours": 0.0009, "longest_run": "Our DFT code, r²SCAN+rVV10 relaxation (80 atoms, 3×3×3 k-mesh, 5 steps): 59 s on 4 vCPUs (Intel Xeon 6975P-C)"}, {"method": "SCAN", "program": "VASP 6.6.1", "values": {"volume": 11.67, "a": 12.316}}], "hybrid functionals": [{"method": "B3LYP", "program": "our DFT code", "values": {"volume": 11.95, "a": 12.412}, "vCPU_hours": 1.8, "longest_run": "Our DFT code, B3LYP relaxation (80 atoms, 2×2×2 k-mesh, 5 steps): 1.9 min on 32 vCPUs (AMD EPYC)"}, {"method": "HSE06", "program": "our DFT code", "values": {"volume": 11.69, "a": 12.321}, "vCPU_hours": 1.5, "longest_run": "Our DFT code, HSE06 single point (80 atoms, 2×2×2 k-mesh): 55 s on 32 vCPUs (Intel Xeon)"}, {"method": "HSE06", "program": "VASP 6.6.1", "values": {"volume": 11.67, "a": 12.316}}, {"method": "HSE06+D3", "program": "our DFT code", "values": {"volume": 11.41, "a": 12.222}, "vCPU_hours": 1.5, "longest_run": "Our DFT code, HSE06+D3 relaxation (80 atoms, 2×2×2 k-mesh, 5 steps): 80 s on 32 vCPUs (AMD EPYC)"}, {"method": "HSEsol", "program": "our DFT code", "values": {"volume": 11.43, "a": 12.23}, "vCPU_hours": 4.9, "longest_run": "Our DFT code, HSEsol relaxation (80 atoms, 2×2×2 k-mesh, 5 steps): 6.2 min on 32 vCPUs (AMD EPYC)"}, {"method": "PBE0", "program": "our DFT code", "values": {"volume": 11.69, "a": 12.32}, "vCPU_hours": 2.1, "longest_run": "Our DFT code, PBE0 relaxation (80 atoms, 2×2×2 k-mesh, 4 steps): 2.4 min on 32 vCPUs (Intel Xeon)"}, {"method": "r²SCAN0", "program": "our DFT code", "values": {"volume": 11.56, "a": 12.276}, "vCPU_hours": 1.6, "longest_run": "Our DFT code, r²SCAN0 relaxation (80 atoms, 2×2×2 k-mesh, 5 steps): 83 s on 32 vCPUs (AMD EPYC)"}, {"method": "r²SCANh", "program": "our DFT code", "values": {"volume": 11.66, "a": 12.309}, "vCPU_hours": 1.3, "longest_run": "Our DFT code, r²SCANh relaxation (80 atoms, 2×2×2 k-mesh, 5 steps): 66 s on 32 vCPUs (AMD EPYC)"}]}, "without_a_value": [{"methods": ["AM05 in VASP"], "why": "Our set-up doesn't run it."}, {"methods": ["optB88-vdW in VASP"], "why": "Our set-up doesn't run it."}, {"methods": ["r²SCAN-L in VASP"], "why": "Our set-up doesn't run it."}, {"methods": ["OFR2 in VASP"], "why": "Our set-up doesn't run it."}]}